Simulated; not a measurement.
{"formula": "Ca2MgAg3Sn4", "space_group": "P-4m2", "property": "plasma frequency and Fermi velocity", "method": {"name": "r²SCAN", "program": "The DFT code and BoltzTraP2 26.3.1", "known_error": "In our tests on 28 metals, its plasma frequencies missed the measured ones by 13% in the median and were mostly too high, most of all in the magnets Fe and FeSn, at 1.7 and 2.6 times the measured."}, "notes": ["BoltzTraP2 interpolated the bands from 1397 irreducible k-points. The sums over the Fermi surface are at 300 K, without spin–orbit coupling. The plasma frequency is Drude's, unscreened. All electrons are taken to have one mean free path λ, which isn't calculated. Correlations that make electrons heavier are left out.", "The remaining notes are on the crystal's structure and ground state.", "r²SCAN puts grey tin, the reference for Sn, about 0.1 eV per atom too far below white tin, the metal (against the real difference in Mehl et al., arXiv:2010.07168). So a metal's formation energy can be about 0.1 eV too high for each Sn atom, as our fit to measured intermetallics also finds, with a wide scatter. That changes its energy above the hull only where elemental Sn is a competing phase."], "structure": {"cell": {"a": 4.416, "c": 12.613}, "sites": [["Ca", "2g", 0, 0.5, 0.2476], ["Mg", "1a", 0, 0, 0], ["Ag", "1b", 0.5, 0.5, 0], ["Ag", "2g", 0, 0.5, 0.6453], ["Sn", "1c", 0.5, 0.5, 0.5], ["Sn", "1d", 0, 0, 0.5], ["Sn", "2g", 0, 0.5, 0.8571]], "relaxed_in": "r²SCAN", "starting_structure": "a calculated one from the Alexandria database"}, "values": {"plasma_frequency_eV": 4.42, "rms_fermi_velocity_1e5_m_per_s": 7.73, "resistivity_times_mean_free_path_1e-16_ohm_m2": 20.5, "lowest_plasma_frequency_eV": 1.87, "highest_plasma_frequency_eV": 5.25, "resistivity_times_mean_free_path_along_best_axis_1e-16_ohm_m2": 14.7, "resistivity_times_mean_free_path_along_worst_axis_1e-16_ohm_m2": 96.3}, "ground_state": {"method": "r²SCAN", "program": "dft", "energy_above_hull_meV_per_atom": 42, "magnetic_order": "none"}, "notes_on_the_results": {"notes": ["The plasma frequency is 5.25 eV in the ab plane and 1.87 along c, with a root mean square of 4.42. On their own k-mesh, these sums have 0.31 states per eV and atom at the Fermi level.", "The resistivity times λ is 14.7 × 10⁻¹⁶ Ω m² in the ab plane and 96.3 along c, with a harmonic mean of 20.5."]}, "run_times": {"this_property": ["r²SCAN single point with band energies (10 atoms, 196 k-points, bands at 44 k-points): 24 s on 4 vCPUs (AMD EPYC).", "r²SCAN single point with band energies, 8 runs (10 atoms, 196 k-points): from 18 s (bands at 98 k-points) to 93 s (bands at 1,397 k-points) on 16 vCPUs (Intel Xeon), summing to 6.5 min.", "BoltzTraP2, band interpolation and Boltzmann transport, 5 runs (10 atoms, 6 bands): from 6 s (44 irreducible k-points) to 18 s (1,397 irreducible k-points) on 4 vCPUs (AMD EPYC), summing to 47 s.", "Together these used 1.8 vCPU-hours."]}}